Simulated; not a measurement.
{"formula": "C4H6Mn2O6", "space_group": "P2_1/c", "property": "orbital make-up of the electronic states", "method": {"name": "r²SCAN+U+rVV10 (U = 1.7 eV on Mn), with Löwdin's projections of the states", "program": "our DFT code", "known_error": "In our tests on eleven compounds of Cr to Ni, VASP's U, which acts on other orbitals than our DFT code's, gave the d states 1 to 9 points more of the valence edge, in one made the lowest empty state another band's, and moved the d states' centre up by up to 0.4 eV and the anion's p down by up to 0.6 in the five where those were compared, while another choice of orbitals often changes a share by 10 to 60% of itself."}, "notes": ["Our DFT code projects the states on free atoms' orbitals, made orthogonal by Löwdin's method, and our own script averages over energy, so counts and shares are approximate.", "A shell's centre is the mean energy of the middle 80% of its filled states, over all its element's atoms, and its marks are the means around their 10% and 90% points. Its count includes its share of the bonds, so a formally empty shell has one too.", "What a shell has below the lowest energy that is counted, as in the 2s bands of N, O and F, is left out, so its count can be short.", "Energies are from the valence-band top, and states are counted down to −12 eV. A shell may have gaps between its marks, so its centre is a mean and needn't be a level. Weight in a distant band can pull a mark far out, and the centre too.", "The U lowers the filled states of the shell that it acts on and raises the empty ones, so these figures depend on its size.", "The shares of the highest filled and the lowest empty state are means over any states that are degenerate with them. Those within 0.3 eV can differ, since a flatter band nearby can outweigh that state.", "The rest of the states lies in shells that aren't named, such as most elements' outer s, or in no orbital, as between the atoms. Most metals' empty p shells aren't projected on, so their neighbours' counts and shares take in part of that weight.", "The remaining notes are on the crystal's structure and ground state.", "In our tests on oxides of divalent Mn or Ni, the gap in r²SCAN with a U was mostly too narrow, by up to 1.8 eV.", "r²SCAN+U+rVV10 can choose the wrong magnetic order, or give one to a crystal that really has none."], "structure": {"cell": {"a": 7.911, "b": 7.407, "c": 5.836, "beta": 92.06}, "sites": [["Mn", "4e", 0.0267, 0.1017, 0.2571], ["H", "4e", 0.194, 0.6851, 0.9247], ["H", "4e", 0.4357, 0.6917, 0.55], ["H", "4e", 0.4926, 0.5297, 0.7585], ["C", "4e", 0.3009, 0.1414, 0.9113], ["C", "4e", 0.4816, 0.0762, 0.9154], ["O", "4e", 0.0746, 0.6596, 0.9097], ["O", "4e", 0.1842, 0.0263, 0.9448], ["O", "4e", 0.2736, 0.1945, 0.3725]], "relaxed_in": "r²SCAN+U+rVV10 (U = 1.7 eV on Mn)", "starting_structure": "a measured one from the Crystallography Open Database"}, "values": {"filled_shells": {"Mn 3d": {"electrons_per_atom": 5.2, "centre_eV": -2.27, "lower_mark_eV": -4.9, "upper_mark_eV": -0.3}, "H 1s": {"electrons_per_atom": 0.5, "centre_eV": -5.97, "lower_mark_eV": -8.8, "upper_mark_eV": -3.8}, "C 2p": {"electrons_per_atom": 2.3, "centre_eV": -6.23, "lower_mark_eV": -8.5, "upper_mark_eV": -3.3}, "O 2p": {"electrons_per_atom": 4.9, "centre_eV": -4.49, "lower_mark_eV": -8.0, "upper_mark_eV": -1.7}}, "shares_within_0.3_eV_of_the_valence_band_top_percent": {"Mn 3d": 55, "O 2p": 39, "C 2p": 2, "the rest": 4}, "shares_within_0.3_eV_of_the_conduction_band_bottom_percent": {"C 2p": 41, "O 2p": 22, "H 1s": 13, "Mn 3d": 7, "the rest": 17}, "shares_of_the_highest_filled_state_percent": {"Mn 3d": 52, "O 2p": 43, "C 2p": 1, "the rest": 4}, "shares_of_the_lowest_empty_state_percent": {"C 2p": 25, "H 1s": 22, "O 2p": 12, "Mn 3d": 3, "the rest": 39}}, "ground_state": {"method": "r²SCAN+U+rVV10", "program": "our DFT code", "energy_above_hull_meV_per_atom": 76, "magnetic_order": "antiferromagnetic"}, "run_times": {"this_property": ["Our DFT code, r²SCAN+U+rVV10 single point with density of states (36 atoms, 80 k-points, 560-point k-mesh for the density of states, spin-polarised): 6.4 min on 16 vCPUs (AMD EPYC)."]}}